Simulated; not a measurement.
{"formula": "Nd2GeCl2", "space_group": "P-3m1", "property": "band gap", "method": {"name": "HSE06, without phonons or spin–orbit coupling", "program": "our DFT code", "known_error": "In our tests on six semiconductors with 4f electrons in the core, HSE06's gap was narrower than the measured one, mostly an edge of absorption, by 0.35 eV on average and by up to 0.6."}, "notes": ["Real 4f levels can lie within the gap, and absorb light below it.", "The remaining notes are on the crystal's structure and ground state.", "Nd is calculated as trivalent, with its 4f electrons held in the core, so their moment and levels are left out. Its PAW file is pslibrary's, regenerated with an added f projector that was set by agreement with VASP.", "Nd is really divalent in salts such as its diiodide, but is held trivalent here. So this crystal may really lie above a mixture that holds Nd²⁺."], "values": {"band_gap_eV": 0.41, "gap_type": "indirect", "valence_top_at": "Γ", "conduction_bottom_at": "M", "least_direct_gap_eV": 0.79, "least_direct_gap_at": "M"}, "structure": {"cell": {"a": 4.248, "c": 9.055}, "sites": [["Nd", "2d", "1/3", "2/3", 0.1855], ["Ge", "1a", 0, 0, 0], ["Cl", "2d", "1/3", "2/3", 0.6438]], "relaxed_in": "r²SCAN+rVV10", "starting_structure": "a calculated one from the Alexandria database"}, "ground_state": {"method": "r²SCAN+rVV10", "program": "our DFT code", "energy_above_hull_meV_per_atom": 0, "band_gap_eV": 0.22, "magnetic_order_without_4f_moments": "none"}, "run_times": {"this_property": ["Our DFT code, HSE06 single point with band energies, 2 runs (5 atoms, 144 k-points): 69 s (bands at 3 k-points) and 2.5 min (bands at 6 k-points) on 16 vCPUs (Intel Xeon)."]}}